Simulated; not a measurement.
{"formula": "Cu2ZrTe2Se", "space_group": "C2/m", "property": "elastic stiffness", "method": {"name": "r²SCAN, from the stresses under strains of about 1% with the atoms relaxed, at 0 K", "program": "dft", "known_error": "In our tests of r²SCAN on semiconductors and insulators without moments, the bulk modulus was typically 6% from the measured one (167 crystals), and the shear modulus 4%, mostly too high (57). The strained cells have tetrahedra with Blöchl's correction."}, "notes": ["The constants are the independent ones, in Voigt's notation, with x along a and y in the plane of a and b.", "The first three moduli are a polycrystal's, as Hill's means of Reuss's and Voigt's bounds, and they give the sound speeds and the Debye temperature. The hydrostatic bulk modulus is a single crystal's, in the limit of zero pressure. The minimum conductivity is Cahill's estimate of what vibrations alone would carry in the same solid fully disordered, at high temperature, and isn't the crystal's.", "An elastically stable crystal can still have unstable vibrations.", "The values leave out spin–orbit coupling.", "The remaining notes are on the crystal's structure and ground state.", "r²SCAN puts Cu's and Ag's filled d levels too high, so such a compound's gap is typically 0.6 to 1.1 eV too narrow, and can close."], "values": {"bulk_modulus_GPa": 46.2, "shear_modulus_GPa": 23.5, "young_modulus_GPa": 60.3, "poisson_ratio": 0.28, "elastically_stable": true, "elastic_constants_GPa": {"C11": 91.8, "C12": 28.8, "C13": 28.2, "C22": 103, "C23": 29.5, "C33": 66.2, "C44": 19.6, "C55": 24.4, "C66": 19.4, "C15": 10.7, "C25": 5.5, "C35": 6.9, "C46": 1.8}, "density_g_per_cm3": 6.32, "hydrostatic_bulk_modulus_GPa": 44.2, "bulk_modulus_bounds_GPa": [44.2, 48.2], "shear_modulus_bounds_GPa": [22.7, 24.3], "universal_anisotropy_index": 0.43, "bulk_over_shear_modulus": 1.96, "young_moduli_along_x_y_z_GPa": [74.6, 86.0, 52.5], "linear_compressibilities_along_x_y_z_per_TPa": [6.84, 5.16, 10.6], "longitudinal_sound_speed_km_per_s": 3.5, "transverse_sound_speed_km_per_s": 1.93, "mean_sound_speed_km_per_s": 2.15, "debye_temperature_K": 221, "minimum_lattice_thermal_conductivity_W_per_m_K": 0.49}, "structure": {"cell": {"a": 20.004, "b": 4.04, "c": 7.271, "beta": 98.58}, "sites": [["Cu", "4i", 0.0454, 0, 0.1577], ["Cu", "4i", 0.2866, 0, 0.5765], ["Zr", "4i", 0.3583, 0, 0.9504], ["Te", "4i", 0.2496, 0, 0.2191], ["Te", "4i", 0.4184, 0, 0.6298], ["Se", "4i", 0.0812, 0, 0.8535]], "relaxed_in": "r²SCAN", "starting_structure": "a calculated one, made by putting other elements into a structure from the Materials Project or the Crystallography Open Database and relaxing it with the learned potential PET-OMat"}, "ground_state": {"method": "r²SCAN", "program": "dft", "energy_above_hull_meV_per_atom": 0, "magnetic_order": "none"}, "run_times": {"this_property": ["r²SCAN relaxation in a fixed cell for the elastic constants, 9 runs (12 atoms, 1,568 k-points): from 65 s to 3.5 min (both of those: 7 steps) on 16 vCPUs (AMD EPYC), summing to 17 min.", "r²SCAN single point for the elastic constants (12 atoms, 1,568 k-points): 74 s on 16 vCPUs (AMD EPYC).", "Together these used 4.9 vCPU-hours."]}}